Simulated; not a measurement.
{"formula": "LuNi2B2C", "space_group": "I4/mmm", "property": "relaxed structure and ground state", "method": {"name": "vdW-DF-cx", "program": "VASP 6.6.1", "in_general": "The crystal is relaxed with density functional theory in VASP, a plane-wave PAW code, using vdW-DF-cx, a nonlocal van der Waals functional, with spin. DFT starts from a learned potential's guess (PET-MAD or PET-OMat) where that lies near the starting structure, and from the starting structure too where the guess goes far. A few collinear magnetic orders are tried wherever a moment survives, and the relaxation keeps the starting symmetry unless such an order lowers it. All this is at 0 K, for perfectly ordered crystals, without zero-point energy, spin–orbit coupling or a Hubbard U. VASP gives the energies, forces and stresses, and our own optimiser moves the atoms and the cell, with the stress corrected for the finite cutoff."}, "structure": {"cell": {"a": 3.44, "c": 10.513}, "sites": [["Lu", "2a", 0, 0, 0], ["Ni", "4d", 0, 0.5, 0.25], ["B", "4e", 0, 0, 0.3581], ["C", "2b", 0, 0, 0.5]], "relaxed_in": "vdW-DF-cx", "starting_structure": "a calculated one from the Materials Project", "before_relaxation": {"space_group": "I4/mmm", "cell": {"a": 3.466, "c": 10.546}, "sites": [["Lu", "2a", 0, 0, 0], ["Ni", "4d", 0, 0.5, 0.25], ["B", "4e", 0, 0, 0.359], ["C", "2b", 0, 0, 0.5]]}}, "values": {"volume_Å3_per_atom": 10.37, "density_g_per_cm3": 8.7, "formation_energy_eV_per_atom": -0.546, "band_gap_eV": 0.0, "magnetic_order": "none"}, "notes_on_the_results": {"notes": ["Relaxed LuNi₂B₂C: space group I4/mmm, 6 atoms in the primitive cell, 10.37 Å³ per atom, 8.70 g/cm³", "Neighbours: Lu has 4 C at 2.43 Å, 8 B at 2.85 Å, 8 Ni at 3.14 Å and 4 Lu at 3.44 Å. Ni has 4 B at 2.06 Å, 4 Ni at 2.43 Å and 4 Lu at 3.14 Å [NiB₄ tetrahedron]. B has 1 C at 1.49 Å, 4 Ni at 2.06 Å and 4 Lu at 2.85 Å. C has 2 B at 1.49 Å (180° apart) and 4 Lu at 2.43 Å.", "Formation energy: −0.546 eV per atom, from hcp Lu (space group P6_3/mmc), ferromagnetic fcc Ni (space group Fm-3m), α-rhombohedral B (space group R-3m) and graphite (space group P6_3/mmc).", "Magnetism: no moments. No lower state came from starting with parallel or opposed spins.", "Band gap (vdW-DF-cx): none, so it is a metal. The density of states at the Fermi level, averaged over about 0.1 eV, is 0.58 per eV per atom."]}, "run_times": {"this_calculation": ["VASP, vdW-DF-cx single point, 12 runs: from 25 s (6 atoms, 392 k-points, light settings) to 2.5 min (12 atoms, 200 k-points, spin-polarised, light settings) on 16 vCPUs, summing to 14 min.", "The learned potential PET-OMat, finite-difference Hessian to precondition DFT's relaxation, 2 runs (6 atoms): 5 to 8 s each on 4 vCPUs.", "VASP, vdW-DF-cx relaxation, 2 runs (6 atoms, 3 steps): 98 s (800 k-points) and 2.3 min (288 k-points) on 16 vCPUs.", "VASP, vdW-DF-cx single point with band energies (6 atoms, 800 k-points, bands at 172 k-points): 80 s on 16 vCPUs (AMD EPYC).", "Together these used 5.3 vCPU-hours."]}}